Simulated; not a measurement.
{"formula": "AmTiSbO6", "space_group": "P312", "property": "orbital make-up of the electronic states", "method": {"name": "r²SCAN, with Löwdin's projections of the states", "program": "our DFT code", "known_error": "In our tests on 61 crystals, our DFT code and VASP agreed within 0.05 eV on a centre and 1 point on a share nine times in ten, but another choice of orbitals often changes a share by 10 to 60% of itself, and typically moves a centre by 0.1 eV, or by 0.3 for an early metal's d and 0.7 for a metal's p."}, "notes": ["Our DFT code projects the states on free atoms' orbitals, made orthogonal by Löwdin's method, and our own script averages over energy, so counts and shares are approximate.", "A shell's centre is the mean energy of the middle 80% of its filled states, over all its element's atoms, and its marks are the means around their 10% and 90% points. Its count includes its share of the bonds, so a formally empty shell has one too.", "What a shell has below the lowest energy that is counted, as in the 2s bands of N, O and F, is left out, so its count can be short.", "Energies are from the valence-band top, and states are counted down to −12 eV, or −17 for Sb 5s. A shell may have gaps between its marks, so its centre is a mean and needn't be a level. Weight in a distant band can pull a mark far out, and the centre too.", "In reality the 5f states of Am are much changed by spin–orbit coupling and by correlation, which are left out, so their figures are only a rough guide.", "The shares of the highest filled and the lowest empty state are means over any states that are degenerate with them. Those within 0.3 eV can differ, since a flatter band nearby can outweigh that state.", "The rest of the states lies in shells that aren't named, such as most elements' outer s, or in no orbital, as between the atoms. Most metals' empty p shells aren't projected on, so their neighbours' counts and shares take in part of that weight.", "The d shell of Am is wide enough to take in part of the neighbours' states, so its weight in the filled states can be too high.", "These states are calculated without spin–orbit coupling, which would split Sb 5p.", "The remaining notes are on the crystal's structure and ground state.", "Nearly all the compounds of Am from which the hull is built are copies of like elements' compounds, so a missing competing phase is likelier than usual.", "A partly filled 5f shell has several states in r²SCAN, and a calculation can end in one that is up to 0.1 eV per atom above the lowest, with another gap and another ranking of the magnetic orders. In our tests against measurement, r²SCAN bound trivalent americium too weakly, by about 0.8 eV for each Am atom, and tetravalent by 0.4. So it can make americium divalent where it really isn't.", "The ground state's moments on americium are the spins alone, without the orbital moments that spin–orbit coupling brings. In trivalent americium, the usual kind, the orbital moment cancels the spin, so americium may really have no moment.", "r²SCAN puts the filled 5f levels of americium too high and the empty ones too low, so the real gap may be much wider than r²SCAN's, as it was by 1.5 to 2 eV in our tests of three dioxides.", "The ground state's two gaps alone don't show whether spin–orbit coupling has inverted the bands.", "With spin–orbit coupling a gap in r²SCAN is usually too narrow, unless the bands are inverted, so it needn't be nearer the real one than the gap without.", "r²SCAN can choose the wrong magnetic order, or give one to a crystal that really has none."], "caution": "The crystal's structure or ground state is in some doubt; see the notes after the results.", "structure": {"cell": {"a": 5.206, "c": 5.043}, "sites": [["Am", "1a", 0, 0, 0], ["Ti", "1d", "1/3", "2/3", 0.5], ["Sb", "1f", "2/3", "1/3", 0.5], ["O", "6l", 0.0019, 0.3695, 0.2846]], "relaxed_in": "r²SCAN", "starting_structure": "a calculated one, made by putting other elements into a structure from the Materials Project or the Crystallography Open Database, with its cell estimated from like compounds, by learned potentials and a fit to DFT's volumes"}, "values": {"filled_shells": {"Am 6d": {"electrons_per_atom": 1.0, "centre_eV": -4.6, "lower_mark_eV": -6.6, "upper_mark_eV": -2.9}, "Am 5f": {"electrons_per_atom": 6.2, "centre_eV": -0.67, "lower_mark_eV": -2.3, "upper_mark_eV": -0.1}, "Ti 3d": {"electrons_per_atom": 1.9, "centre_eV": -4.77, "lower_mark_eV": -6.5, "upper_mark_eV": -3.0}, "Sb 5s": {"electrons_per_atom": 0.7, "centre_eV": -9.25, "lower_mark_eV": -9.4, "upper_mark_eV": -8.0}, "Sb 5p": {"electrons_per_atom": 1.0, "centre_eV": -6.26, "lower_mark_eV": -6.6, "upper_mark_eV": -4.7}, "O 2p": {"electrons_per_atom": 4.9, "centre_eV": -3.98, "lower_mark_eV": -6.5, "upper_mark_eV": -2.5}}, "shares_within_0.3_eV_of_the_valence_band_top_percent": {"Am 5f": 87, "O 2p": 9, "Ti 3d": 2, "the rest": 2}, "shares_within_0.3_eV_of_the_conduction_band_bottom_percent": {"Am 5f": 87, "O 2p": 7, "Ti 3d": 3, "the rest": 2}, "shares_of_the_highest_filled_state_percent": {"Am 5f": 82, "O 2p": 14, "Ti 3d": 1, "the rest": 2}, "shares_of_the_lowest_empty_state_percent": {"Am 5f": 87, "Ti 3d": 7, "O 2p": 4, "the rest": 2}, "other_spins_edge_below_the_valence_band_top_eV": 2.16, "other_spins_edge_above_the_conduction_band_bottom_eV": 0.8, "top_and_bottom_have_opposite_spins": false}, "ground_state": {"method": "r²SCAN", "program": "our DFT code", "energy_above_hull_meV_per_atom": 21, "magnetic_order": "ferromagnetic", "kind_of_order_is_decided_in_this_method": false}, "notes_on_the_results": {"notes": ["The remaining notes are on the crystal's structure and ground state.", "The magnetic order is undecided, since the lowest states are too close to rank with confidence.", "A distortion to a lower symmetry strains the crystal by up to 1.3% and shifts atoms by up to 0.03 Å, which is averaged out in the structure that is given."]}, "run_times": {"this_property": ["Our DFT code, r²SCAN single point with density of states (9 atoms, 294 k-points, 1,859-point k-mesh for the density of states, spin-polarised): 89 s on 16 vCPUs (AMD EPYC)."]}}